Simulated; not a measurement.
{"formula": "Y3Si6N11", "space_group": "P4bm", "property": "Seebeck coefficient against doping and temperature", "of": {"carriers": "holes"}, "method": {"name": "Boltzmann equation at a constant relaxation time, on r²SCAN's bands with spin–orbit coupling", "program": "The DFT code and BoltzTraP2 26.3.1", "known_error": "In our only tests with gaps over 1 eV in r²SCAN, on three oxides and TiCoSb, whose gaps reach 2.2 eV, it fell short of all 14 measured coefficients, typically by a third. Our checks add no k-points between the lines that a note describes, so a value can occasionally be off by several times what they show, above all where many bands cross near an edge, as in a supercell."}, "notes": ["Each mass is that of one parabolic band with as many holes and the same conductivity or Seebeck coefficient.", "The values without an axis are for grains of all orientations side by side.", "While one sign of carrier conducts, the coefficient depends on how the relaxation time changes with energy, and not on its length. The second set of values has scattering in proportion to the density of states, which in doped crystals missed measurements by more, nearly always falling short, and sometimes had the wrong sign.", "The highest power factor is sought among the dopings of 10¹⁷ to 10²¹ per cm³ that give the coefficient the carriers' own sign, and leave the Fermi level within 0.5 eV of the gap.", "Doping only moves the Fermi level in the static crystal's bands, which is crude at 10²¹ per cm³. Phonon drag and polarons are left out, and whether the crystal can be so doped or so heated isn't calculated.", "The remaining notes are on the crystal's structure and ground state.", "The gap in r²SCAN is typically 20 to 30% too narrow, by our tests."], "structure": {"cell": {"a": 9.9, "c": 4.85}, "sites": [["Y", "2a", 0, 0, 0], ["Y", "4c", 0.1826, 0.6826, 0.0128], ["Si", "4c", 0.3809, 0.8809, 0.07], ["Si", "8d", 0.0798, 0.2083, 0.5579], ["N", "2b", 0.5, 0, 0.1012], ["N", "4c", 0.3476, 0.8476, 0.7218], ["N", "8d", 0.0791, 0.2235, 0.2036], ["N", "8d", 0.0793, 0.8189, 0.6799]], "relaxed_in": "r²SCAN", "starting_structure": "a calculated one from the Materials Project"}, "values": {"net_doping_per_cm3": [1e+18, 1e+19, 1e+20, 1e+21], "seebeck_coefficient_microvolt_per_K": {"300 K": [574, 377, 190, 52], "600 K": [660, 462, 267, 87], "900 K": [701, 503, 305, 114]}, "seebeck_coefficient_with_scattering_by_density_of_states_microvolt_per_K": {"300 K": [521, 325, 141, 26], "600 K": [607, 409, 216, 55], "900 K": [655, 457, 260, 79]}, "seebeck_coefficient_by_axis_microvolt_per_K": {"a": {"300 K": [565, 368, 179, 20], "600 K": [635, 437, 240, null], "900 K": [674, 476, 278, 90]}, "c": {"300 K": [580, 382, 196, 64], "600 K": [672, 474, 280, 99], "900 K": [712, 514, 316, 122]}}, "conductivity_over_relaxation_time_1e18_per_ohm_m_s": {"300 K": [0.017, 0.17, 1.7, 13], "600 K": [0.015, 0.15, 1.5, 12], "900 K": [0.012, 0.12, 1.2, 9.9]}, "conductivity_over_relaxation_time_by_axis_1e18_per_ohm_m_s": {"a": {"300 K": [0.0097, 0.096, 0.93, 5.4], "600 K": [0.0074, 0.074, 0.7, null], "900 K": [0.0054, 0.054, 0.52, 3.4]}, "c": {"300 K": [0.032, 0.32, 3.2, 29], "600 K": [0.03, 0.3, 3.0, 27], "900 K": [0.027, 0.27, 2.6, 23]}}, "fermi_level_below_the_valence_band_top_eV": {"300 K": [-0.11, -0.05, 0.02, 0.17], "600 K": [-0.27, -0.15, -0.03, 0.15], "900 K": [-0.46, -0.29, -0.1, 0.13]}, "conductivity_mass_in_electron_masses": {"300 K": [1.7, 1.7, 1.7, 2.1], "600 K": [1.9, 1.9, 1.9, 2.4], "900 K": [2.3, 2.3, 2.3, 2.8]}, "seebeck_mass_in_electron_masses": {"300 K": [1.9, 1.9, 1.9, 1.8], "600 K": [1.8, 1.8, 1.8, 1.5], "900 K": [1.7, 1.7, 1.6, 1.4]}, "highest_power_factor_over_relaxation_time_1e10_W_per_m_K2_s": {"300 K": 6.5, "600 K": 13, "900 K": 16}, "doping_at_that_power_factor_per_cm3": {"300 K": 2e+20, "600 K": 3e+20, "900 K": 4e+20}, "seebeck_coefficient_at_that_power_factor_microvolt_per_K": {"300 K": 136, "600 K": 171, "900 K": 183}, "gap_of_these_bands_eV": 3.5}, "ground_state": {"method": "r²SCAN", "program": "dft", "energy_above_hull_meV_per_atom": 0, "magnetic_order": "none"}, "notes_on_the_results": {"notes": ["The bands have a gap of 3.50 eV, against a gap of 3.50 eV without spin–orbit coupling.", "Within 0.3 eV of their top, the valence bands have maxima at Z (one valley) and at R (2 valleys, in one spin–orbit branch, 0.13 eV lower). Valleys with a barrier of under 15 meV between them count as one. Where the coupling parts the spins, a valley that is named for a point may lie beside it. Where two bands cross, the interpolation can make the crossing look like a valley.", "The sums count the calculated bands' states within 1.2 eV of the band edges, with BoltzTraP2's limit on the Fermi function's argument (fd._FD_XMAX) set to 60. For the second set, our script finds the mean squared velocity at each energy in bins of 0.005 meV, on up to eight randomly shifted k-meshes.", "BoltzTraP2 interpolated the bands from 302 k-points that symmetry leaves distinct, and misses further points near the edges by about 1 meV. The crystal's lattice planes lie up to 9.9 Å apart, so each k-point near a band edge was put on a line of 16 across the zone, at right angles to those planes. As a check, the sums were repeated with lines of half as many, with other random shifts. That changes the given tables of Seebeck coefficients and conductivities by 5% or less, with a coefficient's size taken as at least 86 μV/K and at most 500. Any that it changes by over 5%, or doesn't give, is null, as is an axis's coefficient wherever its conductivity is. So is any mass or power factor that rests on one, or itself changes by over 10%, or whose best doping isn't settled."]}, "run_times": {"this_property": ["r²SCAN+SOC single point with band energies, 2 runs (40 atoms, 24 k-points): 44 s (bands at 18 k-points) and 1.9 min (bands at 79 k-points) on 16 vCPUs (AMD EPYC).", "r²SCAN+SOC single point with band energies, 2 runs (40 atoms, 24 k-points): 4.4 min (bands at 123 k-points) and 4.8 min (bands at 124 k-points) on 16 vCPUs (Intel Xeon).", "BoltzTraP2, band interpolation and Boltzmann transport, 2 runs (40 atoms, 40 bands): 24 s (138 irreducible k-points) and 29 s (302 irreducible k-points) on 4 vCPUs (AMD EPYC).", "BoltzTraP2, band interpolation and search for valleys (40 atoms, 40 bands, 61 irreducible k-points): 2 s on 4 vCPUs (AMD EPYC).", "Together these used 3.2 vCPU-hours."]}}